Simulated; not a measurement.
{"formula": "LaNiRhSbAs", "space_group": "P4/nmm", "property": "band gap", "method": {"name": "HSE06, without phonons or spin–orbit coupling", "program": "dft", "known_error": "In our tests HSE06 closed several narrow gaps, of up to 0.3 eV, and an optical one of 0.75 eV. A zero can also be false where the real crystal has a lower symmetry."}, "notes": ["The run keeps the crystal's symmetry, so it could miss a gap that needs orbitals or charges to order.", "An atomic sphere holds only a third to three quarters of a 4d or 5d ion's spin."], "caution": "The crystal's structure or ground state is in some doubt; see the notes after the results.", "values": {"band_gap_eV": 0.0, "sizes_of_the_largest_moments_within_atomic_spheres_μB": {"Rh": 0.4}}, "structure": {"origin_choice": 2, "cell": {"a": 4.41, "c": 9.949}, "sites": [["La", "2c", 0.25, 0.25, 0.2683], ["Ni", "2c", 0.25, 0.25, 0.598], ["Rh", "2a", 0.75, 0.25, 0], ["Sb", "2c", 0.25, 0.25, 0.8547], ["As", "2b", 0.75, 0.25, 0.5]], "relaxed_in": "r²SCAN", "starting_structure": "a calculated one from the Open Quantum Materials Database"}, "ground_state": {"method": "r²SCAN", "program": "dft", "energy_above_hull_meV_per_atom": 0, "band_gap_eV": 0.0, "band_gap_with_spin_orbit_eV": 0.0, "magnetic_order": "ferromagnetic", "kind_of_order_is_decided_in_this_method": false}, "notes_on_the_results": {"notes": ["Neither spin has a gap at the Fermi level in HSE06.", "The remaining notes are on the crystal's structure and ground state.", "The magnetic order is undecided, since the lowest states are too close to rank with confidence. DFT often gives a metal weak moments that the real one lacks, so this one's may not be real."]}, "run_times": {"this_property": ["HSE06 single point with band energies (10 atoms, 72 k-points, bands at 7 k-points, spin-polarised): 59 s on 16 vCPUs (AMD EPYC)."]}}